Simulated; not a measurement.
{"formula": "Mo4SnGeC2", "space_group": "P-6m2", "property": "Bader charges", "method": {"name": "r²SCAN, with Bader's analysis of the density", "program": "our DFT code", "known_error": "In our tests on over 100 crystals, our DFT code's and VASP's mean charges of an element differed by 0.01 e in the median, and by about 0.3 e at most, in perchlorates, where our DFT code's match a calculation with all the electrons."}, "notes": ["Sites are numbered by element in the order of the structure's list, and are given only where an element's atoms differ by 0.05 e or more.", "A Bader charge is not an oxidation state: in a salt it's usually smaller, and in an alloy it also counts how the atoms share the space.", "Our own script averages the atoms' charges, and gives any maximum of the density on a bond between two like atoms of a non-metal or metalloid to those atoms.", "Electrons between the atoms, as in an electride, count as an atom's unless the density has a maximum there.", "The values leave out spin–orbit coupling.", "The remaining notes are on the crystal's structure and ground state.", "r²SCAN puts grey tin, the reference for Sn, about 0.1 eV per atom too far below white tin, the metal (against the real difference in Mehl et al., arXiv:2010.07168). So a metal's formation energy can be about 0.1 eV too high for each Sn atom, as our fit to measured intermetallics also finds, with a wide scatter. That changes its energy above the hull only where elemental Sn is a competing phase."], "values": {"mean_charges_e": {"Mo": 0.93, "Sn": -0.23, "Ge": -0.52, "C": -1.49}, "charges_of_unlike_sites_e": {"Mo1": 0.98, "Mo2": 0.89}, "mean_basin_volumes_Å3": {"Mo": 13.6, "Sn": 21.5, "Ge": 17.1, "C": 9.6}}, "structure": {"cell": {"a": 3.18, "c": 12.808}, "sites": [["Mo", "2g", 0, 0, 0.3511], ["Mo", "2h", "1/3", "2/3", 0.1807], ["Sn", "1a", 0, 0, 0], ["Ge", "1d", "1/3", "2/3", 0.5], ["C", "2i", "2/3", "1/3", 0.2608]], "relaxed_in": "r²SCAN", "starting_structure": "a calculated one from the Open Quantum Materials Database"}, "ground_state": {"method": "r²SCAN", "program": "our DFT code", "energy_above_hull_meV_per_atom": 117, "magnetic_order": "none"}, "run_times": {"this_property": ["Our DFT code, r²SCAN single point with Bader charges (8 atoms, 1,024 k-points): 37 s on 4 vCPUs (AMD EPYC)."]}}